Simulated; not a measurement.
{"formula": "Tb3SbO7", "space_group": "Cmcm", "property": "elastic stiffness", "method": {"name": "r²SCAN, from the stresses under strains of about 1% with the atoms relaxed, at 0 K", "program": "our DFT code", "known_error": "In our tests of r²SCAN on semiconductors and insulators without moments, the bulk modulus was typically 6% from the measured one (167 crystals), and the shear modulus 4%, mostly too high (57)."}, "notes": ["The constants are the independent ones, in Voigt's notation, with x along a and y in the plane of a and b.", "The first three moduli are a polycrystal's, as Hill's means of Reuss's and Voigt's bounds, and they give the sound speeds and the Debye temperature. The hydrostatic bulk modulus is a single crystal's, in the limit of zero pressure. The minimum conductivity is Cahill's estimate of what vibrations alone would carry in the same solid fully disordered, at high temperature, and isn't the crystal's.", "An elastically stable crystal can still have unstable vibrations.", "With 4f held in the core, any softening from those electrons' order or their response to a strain is left out. In our tests on 19 such crystals of trivalent lanthanides, eight of them elements, the bulk modulus was typically 4% from the measured one.", "The values leave out spin–orbit coupling.", "The remaining notes are on the crystal's structure and ground state.", "Tb is calculated as trivalent, with its 4f electrons held in the core, so their moment and levels are left out. Its PAW file is pslibrary's, regenerated with an added f projector that was set by agreement with VASP.", "Tb's filled 4f level can really lie above the anions' bands, and narrow the gap greatly.", "The gap in r²SCAN is usually too narrow, unless a real 4f level lies inside it.", "The ground state's values with spin–orbit coupling are our DFT code's without it, plus the changes that VASP finds in r²SCAN, since our DFT code can't add it with our PAW files that hold 4f electrons in the core."], "caution": "The crystal's structure or ground state is in some doubt; see the notes after the results.", "structure": {"cell": {"a": 7.447, "b": 10.536, "c": 7.49}, "sites": [["Tb", "4a", 0, 0, 0], ["Tb", "8g", 0.2338, 0.2663, 0.25], ["Sb", "4b", 0, 0.5, 0], ["O", "4c", 0, 0.1365, 0.25], ["O", "4c", 0, 0.4324, 0.25], ["O", "4c", 0, 0.8701, 0.25], ["O", "16h", 0.1955, 0.3759, 0.5299]], "relaxed_in": "r²SCAN", "starting_structure": "a calculated one from the Materials Project"}, "values": {"bulk_modulus_GPa": 174, "shear_modulus_GPa": 96.2, "young_modulus_GPa": 244, "poisson_ratio": 0.27, "elastically_stable": true, "elastic_constants_GPa": {"C11": 269, "C12": 103, "C13": 111, "C22": 306, "C23": 123, "C33": 319, "C44": 108, "C55": 100, "C66": 88.7}, "density_g_per_cm3": 8.03, "hydrostatic_bulk_modulus_GPa": 173, "bulk_modulus_bounds_GPa": [173, 174], "shear_modulus_bounds_GPa": [95.9, 96.6], "universal_anisotropy_index": 0.04, "bulk_over_shear_modulus": 1.8, "young_moduli_along_x_y_z_GPa": [216, 243, 249], "linear_compressibilities_along_x_y_z_per_TPa": [2.34, 1.83, 1.61], "longitudinal_sound_speed_km_per_s": 6.13, "transverse_sound_speed_km_per_s": 3.46, "mean_sound_speed_km_per_s": 3.85, "debye_temperature_K": 483, "minimum_lattice_thermal_conductivity_W_per_m_K": 1.3}, "ground_state": {"method": "r²SCAN", "program": "our DFT code", "energy_above_hull_meV_per_atom": 0, "magnetic_order_without_4f_moments": "none"}, "notes_on_the_results": {"notes": ["The remaining notes are on the crystal's structure and ground state.", "Learned potentials relaxed some other structures of this formula and put them higher, and DFT didn't calculate them, so one may still be lower."]}, "run_times": {"this_property": ["Our DFT code, r²SCAN relaxation in a fixed cell for the elastic constants, 6 runs (22 atoms, 60 k-points): from 12 s to 21 s (both of those: 5 steps) on 16 vCPUs (AMD EPYC), summing to 1.7 min."]}}